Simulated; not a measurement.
{"formula": "Li3TcO4", "space_group": "Pmmn", "property": "a calculation that gave no result", "of": {"calculation": "magnetocrystalline anisotropy", "settings": {"functional": "r2SCAN", "self-consistent": false}}, "method": {"name": "magnetocrystalline anisotropy, for the crystal as relaxed in r²SCAN", "program": "dft"}, "notes": ["The remaining notes are on the crystal's structure and ground state.", "r²SCAN can choose the wrong magnetic order, or give one to a crystal that really has none."], "caution": "The crystal's structure or ground state is in some doubt; see the notes after the results.", "structure": {"origin_choice": 2, "cell": {"a": 4.029, "b": 6.856, "c": 5.866}, "sites": [["Li", "2a", 0.25, 0.25, 0.1784], ["Li", "4e", 0.25, 0.5078, 0.6643], ["Tc", "2b", 0.25, 0.75, 0.165], ["O", "2a", 0.25, 0.25, 0.8342], ["O", "2b", 0.25, 0.75, 0.8526], ["O", "4e", 0.25, 0.5205, 0.3232]], "relaxed_in": "r²SCAN", "starting_structure": "a calculated one from the Open Quantum Materials Database"}, "ground_state": {"method": "r²SCAN", "program": "dft", "energy_above_hull_meV_per_atom": 0, "magnetic_order": "antiferromagnetic"}, "notes_on_the_results": {"notes": ["The anisotropy is not settled, since second variation couldn't be solved, and self-consistent runs alone aren't made for an order of so low a symmetry. The finest k-mesh has 36 points, with a smearing of 0.05 eV.", "The remaining notes are on the crystal's structure and ground state.", "Without a U, the gap in r²SCAN of a compound with moments on an open d shell can be several times too narrow."]}, "run_times": {"this_calculation": ["r²SCAN single point with force-theorem magnetic anisotropy, stopped by an error (32 atoms, 36 k-points, spin-polarised): 47 s on 16 vCPUs (Intel Xeon).", "r²SCAN single point (32 atoms, 36 k-points, spin-polarised): 16 s on 16 vCPUs (Intel Xeon).", "pymatgen, Ewald sums of magnetic dipoles: 1 s on 4 vCPUs (AMD EPYC).", "Together these used 17 vCPU-minutes."]}}